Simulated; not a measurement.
{"material": "amorphous Sn₃₁Zn₃₀Mg₂₄Ga₁₅ oxide", "nominal_atomic_percent": {"Ga": 6.29, "Mg": 10.06, "O": 58.07, "Sn": 13.0, "Zn": 12.58}, "how_its_cells_were_made": "The learned potential PET-MAD-S 1.6 cooled 6 melts of about 99 atoms (starting temperature 3100 to 3600 K) at 67 to 79 K/ps, with its pressure corrected to DFT's, to 45% of their starting temperature, and then to 300 K in a few ps. VASP, in r²SCAN+rVV10 without spin, then relaxed each glass's atoms and volume at 0 K. Springs kept the hot anions from pairing. So fast a quench leaves more disorder than a real glass has, and the composition may really crystallise or unmix.", "cell": "Number 4 of 6. One cell's values scatter about the glass's.", "atoms_in_the_cell": {"Ga": 6, "Mg": 10, "O": 57, "Sn": 13, "Zn": 12}, "structure": {"method": "A learned potential's quench, last relaxed in r²SCAN+rVV10 by our DFT code.", "cubic_cell_side_angstrom": 10.565, "positions_angstrom": {"Ga": [[7.48, 4.84, 3.05], [0.98, 2.55, 6.47], [7.71, 3.85, 9.2], [5.63, 9.23, 7.96], [8.24, 9.76, 10.19], [4.69, 2.81, 3.42]], "Mg": [[8.43, 3.92, 6.16], [1.17, 2.73, 2.99], [6.55, 9.53, 2.12], [0.43, 0.09, 1.97], [1.45, 6.01, 1.15], [0.45, 8.39, 10.1], [1.18, 7.93, 3.4], [3.89, 1.04, 6.58], [2.43, 0.13, 4.28], [2.8, 7.4, 5.81]], "O": [[1.17, 1.61, 8.98], [9.66, 7.18, 3.83], [4.35, 2.62, 7.71], [7.57, 8.53, 8.92], [1.09, 9.42, 8.48], [7.39, 5.73, 9.09], [5.52, 5.83, 1.0], [1.58, 3.88, 7.62], [7.78, 8.26, 0.99], [4.32, 0.02, 8.31], [6.57, 10.48, 6.88], [0.51, 4.61, 2.36], [6.47, 6.19, 3.73], [8.94, 2.13, 1.35], [6.88, 0.12, 0.47], [6.37, 3.42, 2.59], [9.85, 7.98, 6.54], [9.42, 10.42, 5.99], [4.26, 10.32, 5.11], [9.47, 3.55, 9.72], [1.0, 1.88, 1.09], [8.74, 0.66, 8.98], [4.25, 5.32, 9.13], [8.81, 4.28, 4.24], [10.0, 10.1, 0.32], [4.32, 7.36, 4.54], [7.39, 2.87, 7.67], [4.03, 5.25, 6.09], [7.35, 9.55, 3.93], [7.19, 7.63, 6.37], [2.0, 9.62, 2.57], [3.98, 4.55, 3.16], [5.04, 2.26, 5.13], [9.55, 5.31, 7.08], [4.53, 7.86, 7.15], [9.99, 6.94, 9.22], [1.14, 3.63, 4.85], [5.16, 8.15, 9.64], [6.76, 4.92, 6.24], [5.76, 0.92, 2.71], [3.05, 1.93, 3.14], [1.59, 6.3, 4.59], [8.3, 5.43, 1.5], [9.74, 2.43, 6.5], [0.36, 7.64, 1.43], [7.64, 1.67, 5.14], [0.39, 1.0, 3.65], [1.34, 4.93, 10.12], [2.39, 7.79, 10.26], [3.75, 2.73, 0.04], [6.41, 2.97, 10.27], [1.87, 0.94, 6.25], [3.29, 10.46, 0.25], [1.68, 8.96, 5.17], [2.82, 6.95, 2.18], [5.06, 8.36, 1.92], [2.02, 6.7, 7.61]], "Sn": [[8.56, 7.04, 7.75], [8.23, 1.1, 7.09], [3.58, 7.13, 8.81], [6.09, 0.36, 4.75], [10.5, 5.33, 4.22], [10.13, 1.58, 10.17], [3.24, 8.77, 1.26], [5.67, 6.47, 5.72], [6.97, 1.91, 1.38], [6.65, 7.04, 10.44], [4.68, 6.47, 2.78], [0.53, 9.58, 6.63], [0.56, 5.49, 8.36]], "Zn": [[3.48, 4.32, 7.67], [9.67, 4.12, 1.07], [4.88, 1.68, 9.31], [8.52, 8.43, 5.02], [2.46, 0.06, 9.05], [4.84, 4.29, 0.12], [5.7, 3.39, 6.55], [3.01, 1.43, 1.31], [2.8, 4.74, 4.69], [2.03, 3.16, 9.77], [9.4, 1.3, 4.52], [9.16, 7.18, 1.91]]}}, "density": {"method": "The volume that VASP's r²SCAN+rVV10 gave after the learned potential's quench.", "known_error": "It was 4% from the measured density (root mean square) in 45 oxide glasses and dense films.", "g_per_cm3": 5.49}, "thermal_conductivity": {"method": "Calculated by the harmonic theory of Allen and Feldman, in r²SCAN+rVV10 without spin, by our plane-wave PAW DFT code. That relaxed the cell's atoms again at its volume, to 0.003 eV/Å, and found its force constants by perturbation theory, at 500 eV and Γ. They were interpolated to 4×4×4 wavevectors, with the long-ranged forces of the Born charges. A mode's diffusivity sums its couplings to the others by the heat flux, and we gave that sum's delta function a Gaussian's standard deviation of 1.1 meV, which is four spacings of the lower half of the modes. The modes have Bose–Einstein statistics, and the structure is frozen at every temperature. Anharmonicity, the long free paths of sound waves, any electrons' heat and a film's interfaces are left out.", "known_error": "It usually reads low, and it failed its check on films. For about 55 bulk oxide glasses at room temperature, it gave a median 0.8 of the measured value, and 0.65 to 1.1 for eight in ten. About a quarter of those were measured as diffusivities, which we multiplied by our own heat capacities. For 19 oxide and nitride films the median was 0.8 too, but that range was 0.5 to 1.6, and it predicted the changes between one laboratory's films no better than assuming none. In–Zn and In–Ga–Zn oxides read 0.45 to 0.75, and no oxide of Hf or Zr could be checked. Other temperatures are nearly unchecked, and the cold values can be much lower still, as Si₃N₄'s was at 100 K.", "cautions": ["Some of these results are doubtful; see the notes after them."], "at_300_k_w_per_m_k": 0.833, "along_x_y_and_z_at_300_k_w_per_m_k": [0.846, 0.842, 0.811], "by_temperature_w_per_m_k": {"100 K": 0.451, "150 K": 0.603, "200 K": 0.708, "250 K": 0.782, "300 K": 0.833, "400 K": 0.895, "500 K": 0.929, "600 K": 0.95}, "notes_on_the_results": {"cautions": ["In this cell, some interpolated modes away from Γ are imaginary, and are left out."]}}, "dielectric_response": {"method": "Perturbation theory in r²SCAN+rVV10 by our DFT code, on a shifted 2×2×2 mesh, with the ions' part from the harmonic modes at Γ. One soft mode can dominate that part in a cell.", "known_error": "These weren't themselves checked against measurements. In 356 oxide cells both constants were a median 2% above those of a method in VASP, whose static constant erred by about 25% against measured oxides. That one was 1.6 to 1.8 times too high for five of nine films with much La or Zr, and only 0.4 to 0.6 of the four highest measured constants, those of Nb₂O₅, SrTa₂O₆, LaLuO₃ and a bismuth borate.", "electronic_dielectric_constant": 3.86, "static_dielectric_constant": 17.5, "mean_born_charges_e": {"Ga": 3.01, "Mg": 2.11, "O": -2.0, "Sn": 3.84, "Zn": 2.07}}, "run_times": ["r²SCAN+rVV10 relaxation, perturbation theory with a field and Allen–Feldman sums in our DFT code (98 atoms): 569 s on 16 vCPUs (AMD EPYC)."]}